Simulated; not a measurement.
{"formula": "LaPO4", "space_group": "P2_1/c", "property": "elastic stiffness", "method": {"name": "r²SCAN, from the stresses under strains of about 1% with the atoms relaxed, at 0 K", "program": "dft", "known_error": "In our tests of r²SCAN on semiconductors and insulators without moments, the bulk modulus was typically 6% from the measured one (167 crystals), and the shear modulus 4%, mostly too high (57)."}, "notes": ["The constants are the independent ones, in Voigt's notation, with x along a and y in the plane of a and b.", "The first three moduli are a polycrystal's, as Hill's means of Reuss's and Voigt's bounds, and they give the sound speeds and the Debye temperature. The hydrostatic bulk modulus is a single crystal's, in the limit of zero pressure. The minimum conductivity is Cahill's estimate of what vibrations alone would carry in the same solid fully disordered, at high temperature, and isn't the crystal's.", "An elastically stable crystal can still have unstable vibrations.", "The remaining notes are on the crystal's structure and ground state.", "The gap in r²SCAN is typically 20 to 30% too narrow, by our tests."], "caution": "The crystal's structure or ground state is in some doubt; see the notes after the results.", "values": {"bulk_modulus_GPa": 116, "shear_modulus_GPa": 53.5, "young_modulus_GPa": 139, "poisson_ratio": 0.3, "elastically_stable": true, "elastic_constants_GPa": {"C11": 252, "C12": 74.2, "C13": 71.1, "C22": 207, "C23": 69.6, "C33": 183, "C44": 46.8, "C55": 44.6, "C66": 47.3, "C15": -3.0, "C25": -16.4, "C35": -16.6, "C46": -12.2}, "density_g_per_cm3": 5.03, "hydrostatic_bulk_modulus_GPa": 113, "bulk_modulus_bounds_GPa": [113, 119], "shear_modulus_bounds_GPa": [50.9, 56.2], "universal_anisotropy_index": 0.58, "bulk_over_shear_modulus": 2.17, "young_moduli_along_x_y_z_GPa": [211, 168, 147], "linear_compressibilities_along_x_y_z_per_TPa": [2.05, 3.05, 3.74], "longitudinal_sound_speed_km_per_s": 6.1, "transverse_sound_speed_km_per_s": 3.26, "mean_sound_speed_km_per_s": 3.64, "debye_temperature_K": 463, "minimum_lattice_thermal_conductivity_W_per_m_K": 1.3}, "measured": ["The measured bulk modulus is 125 GPa, by x-ray diffraction under pressure, on a single crystal (Hirsch, thesis, 2018).", "The measured isotropic shear modulus is 58 GPa, on a polycrystal (quoted by Chong et al., RSC Advances, 2024).", "The measured isotropic Young's modulus is 151 GPa, on a polycrystal (quoted by Chong et al., RSC Advances, 2024).", "A bulk modulus that is fitted to volumes under pressure depends on how fast the fit lets it rise with pressure, and can be off by several per cent. At room temperature it also tends to lie below its value at 0 K.", "Crystals usually soften as they warm, so a modulus that is measured at room temperature tends to lie below the true one at 0 K.", "Measured: Poisson's ratio 0.28 (monazite).", "Measured: Young's modulus 133 GPa (polycrystal).", "Measured: bulk modulus 117 GPa (polycrystal).", "Measured: bulk modulus 99 GPa (monazite).", "Measured: density 5.08 g/cm³ (monazite, calculated from cell).", "Measured: shear modulus 52 GPa (monazite).", "Measured: shear modulus 51 GPa (polycrystal)."], "structure": {"cell": {"a": 6.511, "b": 7.097, "c": 8.299, "beta": 126.42}, "sites": [["La", "4e", 0.1818, 0.16, 0.2826], ["P", "4e", 0.3078, 0.6638, 0.1953], ["O", "4e", 0.1173, 0.6693, 0.6195], ["O", "4e", 0.1958, 0.5078, 0.2506], ["O", "4e", 0.3293, 0.6075, 0.0264], ["O", "4e", 0.4186, 0.215, 0.1291]], "relaxed_in": "r²SCAN", "starting_structure": "a measured one from the Crystallography Open Database"}, "ground_state": {"method": "r²SCAN", "program": "dft", "energy_above_hull_meV_per_atom": 0, "magnetic_order": "none"}, "notes_on_the_results": {"notes": ["The remaining notes are on the crystal's structure and ground state.", "Only estimates put some other structures of this formula higher, so one may still be lower. They rest partly on a stored DFT result in the DFT code's r²SCAN, and partly on structures that a learned potential relaxed, and DFT didn't."]}, "run_times": {"this_property": ["r²SCAN relaxation in a fixed cell for the elastic constants, 8 runs (24 atoms, 60 k-points): from 48 s (5 steps) to 2.8 min (6 steps) on 4 vCPUs, summing to 10 min.", "r²SCAN relaxation in a fixed cell for the elastic constants (24 atoms, 60 k-points, 3 steps): 9 s on 16 vCPUs (AMD EPYC).", "Together these used 43 vCPU-minutes."]}}